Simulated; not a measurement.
{"case": "Al in place of Si at the interface of TiN(111) on 4H-SiC(0001)", "method": "The results below are calculated by density functional theory, and not measured. Each follows the name of its functional. The learned potential PET-MAD relaxed 62 starting structures. From its lowest and displacements of the best, r²SCAN in our DFT code (PAW, 500 eV, Gaussian smearing of 0.1 eV) relaxed 13 to 0.02 eV/Å on a shifted 4×4 k-mesh, and gave the listed sites' values on 8×8. The slab has a dipole correction. Its two ends are held, at the distance that PET-MAD's relaxation or else the clean cell gave, unless r²SCAN's stress across it was over 0.3 GPa and so reset that. HSE06, also in our DFT code, ran on the whole cell at r²SCAN's structures. Its value is its difference from r²SCAN on 5×5, added to r²SCAN's. Taking that on 4×4 instead moves the energies and shifts that are given by up to 0.02 eV. For 3 of HSE06's sites our DFT code warned that a state with a gap or unpaired electrons might lie lower, which wasn't pursued. Band edges are the bulk crystal's in the same functional, placed in the cell by the potential at its atoms. For the lower density, only each region's lowest site, and any undistorted rival of a distorted one, were relaxed again by r²SCAN in a wider cell, with spin where they had it and values on 3×3. The meshes leave a change of under about 0.03 eV between the densities unresolved. A site has spin only where a moment is given. Nothing has spin–orbit coupling.", "check_against_measurements": "Too few measurements were found to check this method on compounds: r²SCAN missed 5 measured shifts of the barrier, all but one by hydrogen at an unknown density, by 0.06 eV (root mean square), against 0.14 eV for guessing no change. At contacts on Si and Ge the same method failed its checks of both segregation energies and shifts. No measurement tested a segregation or partition energy at a contact on a compound, which site is lowest, the barriers themselves, or any value in HSE06 or at the lower density.", "numerical_checks": "In 24 cases at contacts, r²SCAN single points in VASP came within 0.08 eV of our DFT code's for one segregation energy each and any shift, and a finer k-mesh moved those by up to 0.04 eV. A longer search found no lower site for that energy but for a form of Se in Si that only a dense sheet can take. A slab thinner by a fifth moved four dopants' energies at one contact by up to 0.07 eV from the semiconductor's interior and 0.13 eV from the metal's.", "limits": "This is one ordered interface at 0 K, with one dopant atom in each cell. It has no steps, dislocations, vacancies, clusters or second phases, which can dominate a real sample, and nothing tests whether so much of the dopant would dissolve.", "interface": "Calculated figures here are r²SCAN's, unless another method is named. TiN (rock salt, space group Fm-3m, with a = 4.23 Å before straining) is laid with its (111) face on 4H-SiC(0001), and its [−1 0 1] direction along the semiconductor's [1 1 −2 0]. The semiconductor has r²SCAN's own lattice, and the contact is strained to fit it, by +2.8% both along that direction and across it. That leaves it under a mean tension of 10.3 GPa, which a relaxed film lacks. That stress lowers a dopant's energy inside the contact by about 0.32 eV for each 5 Å³ that it adds, and does the opposite for one that shrinks the crystal. This orientation was picked because it fits a small cell, and needn't be the one in which a real film grows. The 4H-SiC ends in a plane of 4 Si. The next plane has 4 N, and the one over it 4 Ti. The bonds from the semiconductor to the contact, up to 1.2 times the sum of the covalent radii, are 4 Si–N of 1.74 Å. The slab has 23 Å of the semiconductor under 17 Å of the contact. The contact's far face is held on the strained crystal's sites, and is bare. Hydrogen closes every bond of the semiconductor's far face. A thick or doped crystal would screen the semiconductor's polarisation, but this slab doesn't, so an electron's energy falls by 0.025 eV for each Å of depth. The learned potential PET-MAD searched over where the contact begins and how the two lie, and r²SCAN relaxed 4 of its lowest structures. The lowest of those was taken, with chemical potentials in the middle of their range. Short anneals with that potential then found no lower arrangement of the same atoms. The search may have missed a lower structure, and kept only abrupt ones, so any mixing or further reaction of the two crystals is left out. The structure wasn't compared with a measured one.", "definitions": "The segregation energy is that of the cell with Al on the lowest site found at the interface, less that with it on the lowest found in one side's interior, both in place of Si. It is negative where the dopant prefers the interface, which reaches from about 3.6 Å under the boundary to 3.8 Å over it. The boundary is the height at which 4H-SiC, below, meets TiN. The energies in sites count from that lowest site at the interface. Every cell is neutral and has one dopant, so in an interior too the dopants form a sheet. Its carriers can pass to the other side, 1 to 2 nm away, so that reference isn't a bulk crystal's at a set Fermi level. The shift is the doped cell's barrier for electrons less the clean cell's, from the electrostatic potential at the deep atoms of each side, so that it includes any band bending in the first 1 to 2 nm. The barrier for holes changes by as much the other way. A barrier lies between the Fermi level and a band edge of bulk 4H-SiC, and is negative where the Fermi level is in that band. It wasn't tried in place of C, N or Ti or as an interstitial, where it may lie lower.", "warnings": ["Inside 4H-SiC the dopant trades some charge with TiN, which lowers that reference by an amount that depends on its depth and density.", "Some of these results are doubtful; see the notes after them."], "dopant_density_in_1e14_per_cm2": 3.05, "segregation_energy_eV": {"from the interior of 4H-SiC": {"r2SCAN": -0.52, "HSE06": -0.82}}, "electron_barrier_shift_eV": {"r2SCAN": 0.94, "HSE06": 1.35}, "lowest_site_at_the_interface": {"relaxed_in": "r2SCAN", "place": "the first atomic layer of 4H-SiC", "sort": "in place of Si", "height_over_the_boundary_A": -0.9, "neighbours": "1 N at 1.90 Å and 3 C at 1.93 to 1.94 Å", "replaces_atom": 60}, "barriers_eV": {"r2SCAN": {"clean": {"for electrons": 1.69, "for holes": 0.91}, "doped": {"for electrons": 2.63, "for holes": -0.03}}, "HSE06": {"clean": {"for electrons": 1.76, "for holes": 1.37}, "doped": {"for electrons": 3.11, "for holes": 0.02}}}, "at_a_lower_density_in_r2SCAN": {"dopant_density_in_1e14_per_cm2": 0.76, "segregation_energy_eV": {"from the interior of 4H-SiC": -0.51}, "electron_barrier_shift_eV": 0.3, "neighbours_at_the_interface": "1 N at 1.87 Å and 3 C at 1.96 Å"}, "sites": [{"relaxed_in": "r2SCAN", "place": "the interior of 4H-SiC", "sort": "in place of Si", "height_over_the_boundary_A": -13.4, "neighbours": "4 C at 1.97 to 1.98 Å", "replaces_atom": 38, "counts_as_the_interface": false, "energy_eV": {"r2SCAN": 0.55}, "raises_the_upper_ends_levels_against_the_lowers_by_eV": {"r2SCAN": -1.28}}, {"relaxed_in": "r2SCAN", "place": "the interior of 4H-SiC", "sort": "in place of Si", "height_over_the_boundary_A": -10.9, "neighbours": "4 C at 1.97 to 1.98 Å", "replaces_atom": 40, "counts_as_the_interface": false, "energy_eV": {"r2SCAN": 0.52, "HSE06": 0.82}, "raises_the_upper_ends_levels_against_the_lowers_by_eV": {"r2SCAN": -1.25}}, {"relaxed_in": "r2SCAN", "place": "the fifth atomic layer of 4H-SiC", "sort": "in place of Si", "height_over_the_boundary_A": -5.9, "neighbours": "4 C at 1.96 to 1.98 Å", "replaces_atom": 56, "counts_as_the_interface": false, "energy_eV": {"r2SCAN": 0.45}, "raises_the_upper_ends_levels_against_the_lowers_by_eV": {"r2SCAN": -1.11}}, {"relaxed_in": "r2SCAN", "place": "the third atomic layer of 4H-SiC", "sort": "in place of Si", "height_over_the_boundary_A": -3.4, "neighbours": "4 C at 1.95 to 2.00 Å", "replaces_atom": 58, "counts_as_the_interface": true, "energy_eV": {"r2SCAN": 0.35, "HSE06": 0.53}, "electron_barrier_shift_eV": {"r2SCAN": 1.01, "HSE06": 1.42}}, {"relaxed_in": "r2SCAN", "place": "the first atomic layer of 4H-SiC", "sort": "in place of Si", "height_over_the_boundary_A": -0.9, "neighbours": "1 N at 1.90 Å and 3 C at 1.93 to 1.94 Å", "replaces_atom": 60, "counts_as_the_interface": true, "energy_eV": {"r2SCAN": 0.0, "HSE06": 0.0}, "electron_barrier_shift_eV": {"r2SCAN": 0.94, "HSE06": 1.35}}], "change_in_an_electrons_potential_energy": {"about": "In r²SCAN, with the dopant on that lowest site: the median over the other atoms in slices of 4 Å, against the deep atoms of 4H-SiC.", "height_over_the_boundary_A": [-24, -22, -18, -15, -10, -5, -2, 2, 6, 10, 14, 17], "eV": [0.0, 0.0, 0.0, 0.0, 0.0, -0.01, 0.04, -0.84, -0.93, -0.95, -0.94, -0.94]}, "structures": {"about": "Cartesian positions in Å, both relaxed in r²SCAN. The doped one has the lowest site at the interface, and began from PET-MAD's relaxed structure. Atoms count from 1.", "cell": [[6.1552, 0.0, 0.0], [-3.0776, 5.3306, 0.0], [0.0, 0.0, 55.9208]], "boundary_z": 31.73, "held_atoms": [1, 2, 9, 10, 17, 18, 25, 26, 33, 34, 35, 36, 122, 123, 129, 130, 136, 137, 143, 144], "clean": ["C 6.137 0.005 7.600", "Si 1.521 4.447 8.190", "C 1.520 4.447 10.075", "Si -0.019 3.559 10.710", "C -0.019 3.559 12.601", "Si 1.519 4.447 13.229", "C 1.519 4.448 15.113", "Si 6.135 0.005 15.748", "C 4.598 2.671 7.600", "Si 3.059 1.782 8.190", "C 3.059 1.782 10.075", "Si 1.520 0.894 10.710", "C 1.520 0.894 12.601", "Si 3.058 1.782 13.229", "C 3.058 1.782 15.113", "Si 4.596 2.671 15.748", "C 3.059 0.005 7.600", "Si -1.557 4.447 8.190", "C -1.557 4.447 10.075", "Si 3.059 3.559 10.710", "C 3.058 3.559 12.601", "Si -1.558 4.447 13.229", "C -1.559 4.448 15.113", "Si 3.058 0.005 15.748", "C 1.521 2.671 7.600", "Si -0.018 1.782 8.190", "C -0.019 1.782 10.075", "Si 4.598 0.894 10.710", "C 4.597 0.894 12.601", "Si -0.019 1.782 13.229", "C -0.020 1.782 15.113", "Si 1.519 2.671 15.748", "H 6.137 0.005 6.500", "H 4.598 2.671 6.500", "H 3.059 0.005 6.500", "H 1.521 2.671 6.500", "C 6.135 0.006 17.639", "Si 1.518 4.448 18.267", "C 1.518 4.448 20.151", "Si -0.021 3.559 20.786", "C 4.596 2.671 17.639", "Si 3.057 1.782 18.267", "C 3.057 1.782 20.151", "Si 1.518 0.894 20.786", "C 3.057 0.006 17.639", "Si -1.559 4.448 18.267", "C -1.560 4.448 20.151", "Si 3.056 3.559 20.786", "C 1.518 2.671 17.639", "Si -0.021 1.782 18.267", "C -0.021 1.782 20.151", "Si 4.595 0.894 20.786", "C -0.022 3.559 22.677", "Si 1.517 4.448 23.305", "C 1.517 4.448 25.190", "Si 6.133 0.006 25.824", "C 6.132 0.006 27.715", "Si 1.516 4.448 28.343", "C 1.515 4.448 30.231", "Si -0.024 3.560 30.852", "C 4.595 0.894 22.677", "Si -0.022 1.782 23.305", "C -0.022 1.782 25.190", "Si 1.516 2.671 25.824", "C 1.516 2.671 27.715", "Si -0.023 1.782 28.343", "C -0.024 1.783 30.231", "Si 4.592 0.894 30.852", "N 1.515 0.894 32.596", "Ti 4.602 2.665 33.659", "N -0.021 1.781 34.875", "Ti 3.051 3.561 36.077", "N 4.598 2.668 37.286", "N 3.054 3.559 32.596", "Ti 3.063 0.000 33.658", "N 1.518 4.446 34.875", "Ti 1.512 0.896 36.078", "N 3.059 0.002 37.286", "C 3.056 3.559 22.677", "Si -1.561 4.448 23.305", "C -1.561 4.448 25.190", "Si 3.055 0.006 25.824", "C 3.055 0.006 27.715", "Si -1.562 4.448 28.343", "C -1.563 4.448 30.231", "Si 3.054 3.560 30.852", "C 1.517 0.894 22.677", "Si 3.056 1.782 23.305", "C 3.055 1.782 25.190", "Si 4.594 2.671 25.824", "C 4.593 2.671 27.715", "Si 3.055 1.782 28.343", "C 3.054 1.783 30.231", "Si 1.515 0.894 30.852", "N 4.593 0.894 32.596", "Ti 1.524 2.666 33.659", "N 3.057 1.781 34.875", "Ti -0.027 3.561 36.078", "N 1.520 2.668 37.286", "N -0.023 3.559 32.596", "Ti 6.141 0.000 33.659", "N -1.560 4.446 34.875", "Ti 4.589 0.895 36.077", "N 6.136 0.002 37.286", "Ti 3.063 1.777 38.473", "N 4.599 0.890 39.678", "Ti 1.517 2.669 40.882", "Ti 1.524 4.442 38.473", "N 3.060 3.555 39.678", "Ti 3.056 0.003 40.882", "Ti -0.015 1.777 38.473", "N 1.521 0.890 39.678", "Ti 4.595 2.669 40.882", "Ti -1.554 4.442 38.473", "N -0.017 3.555 39.678", "Ti 6.134 0.003 40.882", "N 3.059 1.778 42.073", "Ti -0.010 3.550 43.275", "N 1.521 2.666 44.483", "Ti -1.568 4.449 45.692", "N -0.014 3.552 46.840", "Ti 3.063 5.329 48.221", "N -1.553 4.441 49.421", "N 1.521 4.444 42.073", "Ti 1.529 0.885 43.275", "N 3.060 0.001 44.483", "Ti -0.029 1.784 45.692", "N 1.525 0.887 46.840", "Ti 4.602 2.664 48.221", "N -0.014 1.775 49.421", "N -0.018 1.778 42.073", "Ti 3.068 3.550 43.275", "N 4.599 2.666 44.483", "Ti 1.510 4.449 45.692", "N 3.064 3.552 46.840", "Ti -0.015 5.329 48.221", "N 1.524 4.441 49.421", "N -1.557 4.444 42.073", "Ti 4.607 0.885 43.275", "N 6.138 0.001 44.483", "Ti 3.049 1.784 45.692", "N 4.603 0.887 46.840", "Ti 1.524 2.664 48.221", "N 3.063 1.775 49.421"], "doped": ["C 6.137 0.005 7.559", "Si 1.521 4.447 8.149", "C 1.520 4.446 10.034", "Si -0.019 3.558 10.669", "C -0.019 3.557 12.560", "Si 1.520 4.446 13.188", "C 1.519 4.445 15.073", "Si 6.135 0.003 15.708", "C 4.598 2.671 7.559", "Si 3.059 1.782 8.149", "C 3.059 1.781 10.034", "Si 1.520 0.893 10.669", "C 1.520 0.892 12.560", "Si 3.058 1.780 13.188", "C 3.058 1.780 15.073", "Si 4.597 2.668 15.708", "C 3.059 0.005 7.559", "Si -1.557 4.447 8.149", "C -1.557 4.446 10.034", "Si 3.059 3.558 10.669", "C 3.058 3.557 12.560", "Si -1.558 4.446 13.188", "C -1.559 4.445 15.073", "Si 3.058 0.003 15.708", "C 1.521 2.671 7.559", "Si -0.018 1.782 8.149", "C -0.019 1.781 10.034", "Si 4.598 0.893 10.669", "C 4.597 0.892 12.560", "Si -0.019 1.780 13.188", "C -0.020 1.780 15.073", "Si 1.519 2.668 15.708", "H 6.137 0.005 6.459", "H 4.598 2.671 6.459", "H 3.059 0.005 6.459", "H 1.521 2.671 6.459", "C 6.135 0.002 17.599", "Si 1.518 4.444 18.227", "C 1.518 4.444 20.112", "Si -0.021 3.555 20.745", "C 4.596 2.668 17.599", "Si 3.057 1.779 18.227", "C 3.056 1.779 20.112", "Si 1.518 0.890 20.747", "C 3.057 0.002 17.599", "Si -1.560 4.444 18.227", "C -1.560 4.444 20.112", "Si 3.056 3.555 20.747", "C 1.518 2.668 17.599", "Si -0.021 1.779 18.227", "C -0.021 1.778 20.112", "Si 4.595 0.890 20.747", "C -0.022 3.555 22.635", "Si 1.516 4.442 23.265", "C 1.514 4.442 25.150", "Si 6.133 0.000 25.778", "C 6.131 0.001 27.652", "Si 1.523 4.449 28.313", "C 1.566 4.472 30.183", "Al -0.026 3.554 30.800", "C 4.594 0.890 22.639", "Si -0.022 1.779 23.265", "C -0.023 1.780 25.150", "Si 1.516 2.666 25.790", "C 1.514 2.667 27.685", "Si -0.025 1.768 28.313", "C -0.024 1.718 30.183", "Si 4.606 0.880 30.784", "N 1.515 0.891 32.583", "Ti 4.609 2.667 33.613", "N -0.025 1.767 34.875", "Ti 3.048 3.558 36.086", "N 4.594 2.663 37.281", "N 3.051 3.551 32.583", "Ti 3.061 -0.016 33.612", "N 1.522 4.446 34.875", "Ti 1.508 0.889 36.086", "N 3.055 -0.002 37.281", "C 3.056 3.555 22.639", "Si -1.559 4.442 23.265", "C -1.560 4.442 25.150", "Si 3.055 0.000 25.790", "C 3.053 0.000 27.686", "Si -1.573 4.448 28.314", "C -1.612 4.470 30.184", "Si 3.053 3.574 30.782", "C 1.517 0.890 22.639", "Si 3.056 1.778 23.268", "C 3.055 1.778 25.155", "Si 4.594 2.666 25.790", "C 4.593 2.667 27.685", "Si 3.053 1.778 28.306", "C 3.053 1.777 30.211", "Si 1.497 0.878 30.781", "N 4.589 0.890 32.583", "Ti 1.516 2.664 33.609", "N 3.052 1.777 34.876", "Ti -0.030 3.556 36.085", "N 1.517 2.663 37.282", "N -0.024 3.554 32.698", "Ti 6.137 -0.003 33.617", "N -1.571 4.446 34.875", "Ti 4.588 0.890 36.088", "N 6.133 -0.002 37.280", "Ti 3.058 1.773 38.462", "N 4.595 0.886 39.678", "Ti 1.516 2.664 40.883", "Ti 1.518 4.438 38.465", "N 3.057 3.551 39.678", "Ti 3.054 -0.001 40.884", "Ti -0.020 1.774 38.466", "N 1.517 0.885 39.678", "Ti 4.593 2.663 40.884", "Ti -1.558 4.438 38.467", "N -0.021 3.551 39.678", "Ti 6.131 -0.001 40.885", "N 3.057 1.774 42.072", "Ti -0.014 3.548 43.275", "N 1.519 2.663 44.484", "Ti -1.562 4.443 45.695", "N -0.016 3.551 46.840", "Ti 3.063 5.329 48.221", "N -1.553 4.441 49.421", "N 1.518 4.440 42.071", "Ti 1.525 0.884 43.274", "N 3.058 -0.002 44.484", "Ti -0.024 1.777 45.691", "N 1.523 0.884 46.839", "Ti 4.602 2.664 48.221", "N -0.014 1.775 49.421", "N -0.021 1.774 42.071", "Ti 3.063 3.547 43.274", "N 4.597 2.663 44.484", "Ti 1.515 4.443 45.692", "N 3.063 3.551 46.840", "Ti -0.015 5.329 48.221", "N 1.524 4.441 49.421", "N -1.559 4.440 42.070", "Ti 4.601 0.883 43.272", "N 6.136 -0.002 44.483", "Ti 3.054 1.778 45.689", "N 4.601 0.885 46.840", "Ti 1.524 2.664 48.221", "N 3.063 1.775 49.421"]}, "notes_on_the_results": {"warnings": ["In r²SCAN the Fermi level of the doped cell lies at or past a band edge of 4H-SiC. Carriers then limit the shift, which depends on the method's gap and the slab's thickness.", "In HSE06 the Fermi level of the doped cell lies at or past a band edge of 4H-SiC. Carriers then limit the shift, which depends on the method's gap and the slab's thickness.", "The clean cell has a built-in field, so its band edges are followed to the boundary, and in r²SCAN its barriers change by 0.02 eV for each Å by which that is placed differently."]}, "run_times": ["r²SCAN relaxation in our DFT code, 17 runs (144 atoms): 124 to 405 s each on 16 vCPUs (AMD EPYC).", "search of the dopant's sites with the learned potential PET-MAD (144 atoms): 163 s on 16 vCPUs (AMD EPYC).", "r²SCAN single point in our DFT code, 18 runs (144 atoms): 104 to 504 s each on 16 vCPUs (AMD EPYC).", "HSE06 single point in our DFT code, 8 runs (144 atoms): 316 to 543 s each on 32 vCPUs (AMD EPYC).", "r²SCAN relaxation in our DFT code, 3 runs (576 atoms): 274 to 1,009 s each on 32 vCPUs (AMD EPYC).", "r²SCAN single point in our DFT code, 3 runs (576 atoms): 286 to 991 s each on 32 vCPUs (AMD EPYC).", "r²SCAN band edges of a bulk crystal in our DFT code, 2 runs (8 atoms): 7 s each on 16 vCPUs (AMD EPYC).", "HSE06 band edges of a bulk crystal in our DFT code (8 atoms): 13 s on 16 vCPUs (AMD EPYC)."]}